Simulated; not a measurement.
{"formula": "CsTl2Sc3F12", "space_group": "R-3m", "property": "refractive index and optical absorption", "method": {"name": "r²SCAN by independent particles, moved to HSE06's gap, without excitons, local fields, phonons or spin–orbit coupling", "program": "dft", "known_error": "In our tests on 54 crystals with direct gaps over 1.2 eV, it missed the refractive index measured below the gap by 3% on average, while Abbe numbers were about a quarter too high, and absorption near the edge was often only half the measured."}, "notes": ["If p, d or f levels of Tl form a band edge, spin–orbit coupling mixes them, which can brighten a weak or forbidden transition, though not one that parity forbids, and can shrink the spread between polarisations.", "The onsets share the error of HSE06's gap. In our tests on ten halides of Tl or Pb, HSE06 without spin–orbit coupling missed the measured gap by 0.3 eV on average, either way.", "In our tests on five halides of Tl or Pb, HSE06's gap with the coupling was 0.4 to 1.0 eV narrower than the measured one.", "The remaining notes are on the crystal's structure and ground state.", "The gap of a halide in r²SCAN is typically 25 to 35% too narrow, by our tests.", "With spin–orbit coupling a gap in r²SCAN is usually too narrow, so it needn't be nearer the real one than the gap without."], "caution": "Some of these results are doubtful; see the notes after them.", "values": {"refractive_index_at_long_wavelengths": 1.56, "electronic_permittivity": 2.44, "refractive_index_at_589_nm": 1.58, "refractive_index_at_589_nm_by_polarisation": {"across c": 1.57, "along c": 1.6}, "birefringence_at_long_wavelengths": 0.037, "birefringence_at_589_nm": 0.038, "abbe_number": 46, "onset_of_direct_absorption_at_1_per_μm_eV": 6.8, "onset_above_band_gap_eV": 0.32, "onset_of_direct_absorption_at_10_per_μm_eV": 6.87, "direct_absorption_at_589_nm_per_μm": 0, "efficiency_of_an_ideal_solar_cell_0.5_μm_thick_by_direct_absorption_percent": 0.0}, "structure": {"cell": {"a": 7.797, "c": 19.421}, "sites": [["Cs", "3a", 0, 0, 0], ["Tl", "6c", 0, 0, 0.3557], ["Sc", "9d", 0.5, 0, 0.5], ["F", "18h", 0.1209, 0.8791, 0.1481], ["F", "18h", 0.1343, 0.8657, 0.734]], "relaxed_in": "r²SCAN", "starting_structure": "a calculated one from the Alexandria database"}, "ground_state": {"method": "r²SCAN", "program": "dft", "energy_above_hull_meV_per_atom": 16, "magnetic_order": "none"}, "notes_on_the_results": {"notes": ["Every transition is moved up by 0.90 eV, which makes the least direct gap 6.69 eV, as in HSE06. The band gap in HSE06 is 6.47 eV, and without phonons nothing is absorbed between the two.", "The transition across r²SCAN's least direct gap, at Γ, is weak: its Kane energy 2|p|²/m is 0.09 eV, as a mean over polarisations (0.13 across c and 0.00 along c). That is summed over the 2 transitions within about 0.03 eV of the lowest. The first transition at that point whose mean Kane energy is 1 eV or more lies 0.27 eV higher.", "Some polarisation reaches 1 per μm at 6.78 eV, and at 6.87 eV all of them do, a spread of 0.09 eV. By axis, it is first reached at 6.78 eV across c and 6.87 eV along c.", "Up to 14 eV, the mean ε₂, smoothed by 0.1 eV, has peaks of 2.7 at 7.1 eV, 3.9 at 9.1 eV, 2.2 at 11.7 eV and 1.7 at 13.3 eV.", "Spin–orbit coupling, which is left out, narrows the least direct gap by 0.50 eV, and may move the onsets by as much."]}, "run_times": {"this_property": ["HSE06 single point with band energies (18 atoms, 16 k-points, bands at 3 k-points): 18 s on 16 vCPUs (AMD EPYC).", "r²SCAN single point with independent-particle optics (18 atoms, 4×4×4 k-mesh, 163 bands, k·p interpolation between the k-points): 57 s on 4 vCPUs (AMD EPYC).", "r²SCAN single point with independent-particle optics (18 atoms, 4×4×4 k-mesh, 1 k-point for the optics, 59 empty bands): 17 s on 4 vCPUs (AMD EPYC).", "Together these used 9.7 vCPU-minutes."]}}